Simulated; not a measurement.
{"formula": "Ti5BBi3", "space_group": "P6_3/mcm", "property": "electric field gradients and quadrupole couplings", "method": {"name": "r²SCAN", "program": "dft", "known_error": "In our tests on 74 crystals, 83 quadrupole couplings of various elements lay typically 10% from the measured ones, and within 25% four times in five, though small ones can be far off."}, "notes": ["The gradients are for atoms at rest. Vzz is the tensor's principal value of largest size. A coupling is the size of eQVzz/h, for the isotope's tabulated quadrupole moment Q (Stone, IAEA, INDC(NDS)-0833, 2021, and for Bi arXiv:2503.19488). A site's number counts its element's sites in the structure's order. The gradients are calculated with harder PAW data than usual, which can change the gradients at elements other than Bi by about a tenth.", "Spin–orbit coupling is left out, which can move the gradients at and beside Bi. In our tests it moved some heavy elements' by next to nothing, and Bi's in Bi₂Se₃ by over half."], "caution": "Some of these results are doubtful; see the notes after them.", "structure": {"cell": {"a": 8.264, "c": 5.524}, "sites": [["Ti", "4d", "1/3", "2/3", 0], ["Ti", "6g", 0.2196, 0, 0.25], ["B", "2b", 0, 0, 0], ["Bi", "6g", 0.604, 0, 0.25]], "relaxed_in": "r²SCAN", "starting_structure": "a calculated one from the Alexandria database"}, "values": {"sites": {"Ti1": {"Vzz_1e21_V_per_m2": -3.59, "asymmetry": 0.0, "isotope": "49Ti", "quadrupole_coupling_size_MHz": 21.4, "highest_NQR_line_MHz": 4.59}, "Ti2": {"Vzz_1e21_V_per_m2": 1.92, "asymmetry": 0.19, "isotope": "49Ti", "quadrupole_coupling_size_MHz": 11.5, "highest_NQR_line_MHz": 2.44}, "B": {"Vzz_1e21_V_per_m2": 0.46, "asymmetry": 0.0, "isotope": "11B", "quadrupole_coupling_size_MHz": 0.454, "highest_NQR_line_MHz": 0.227}, "Bi": {"Vzz_1e21_V_per_m2": -36.8, "asymmetry": 0.51, "Vzz_axis": "at right angles to c", "isotope": "209Bi", "quadrupole_coupling_size_MHz": 376, "highest_NQR_line_MHz": 61.3}}}, "ground_state": {"method": "r²SCAN", "program": "dft", "energy_above_hull_meV_per_atom": 65, "magnetic_order": "none"}, "notes_on_the_results": {"notes": ["By Löwdin's projections, Bi's p orbital along the axis of Vzz holds 1.34 electrons, and the two across it 1.20 each on average. These counts move charge from anions to cations, so they compare only between sites with like neighbours, and to about 0.03 electron. In our tests an imbalance of under 0.2 electron followed the gradient poorly.", "At Ti1, Ti2 and B, a coarser mesh of k-points may change the gradient by up to a quarter, or by 0.04 × 10²¹ V/m² where it is small."]}, "run_times": {"this_property": ["r²SCAN single point with electric field gradients (18 atoms, 768 k-points, 800 eV cutoff): 39 s on 16 vCPUs (Intel Xeon).", "r²SCAN single point with electric field gradients (18 atoms, 324 k-points, 800 eV cutoff): 76 s on 4 vCPUs (Intel Xeon).", "r²SCAN single point (18 atoms, 324 k-points): 47 s on 4 vCPUs (Intel Xeon).", "Together these used 19 vCPU-minutes."]}}